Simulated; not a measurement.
{"title": "A matched pair for the selective deposition of Mo: MoF₆, with no inhibitor, on H-terminated Ge and on Si₃N₄", "precursor": "MoF₆ [molybdenum hexafluoride]", "co-reactant": "H₂ [hydrogen]", "series": ["Selective deposition: MoF₆ [molybdenum hexafluoride], with no inhibitor, on two surfaces. The first is each member in turn, and the second is amorphous Si₃N₄ with 4.3 NH₂ and 4.3 NH per nm²"], "method": "Plane-wave PAW DFT, on periodic slabs. Learned potentials quenched any glass and proposed the poses and paths, and r²SCAN+rVV10 refined the lowest, so it gives the structures, bond lengths and charges. The other functionals' energies are single points on those structures, with hybrids only where the slab has a gap. A lower pose or path may exist, and only a few sorts of first reaction were searched.", "known_errors": "Such calculations failed our test of whether they predict a measured selectivity. A kinetic rule, which we fixed beforehand, turned their energies into a call of growth on one surface, on the other, or with no selectivity. It was right for 22 of 50 published cases (44%), where always saying “no selectivity” is right for 25. Of the 25 selective cases it got 6 and had 3 backwards, and it called 9 of the other 25 selective. Where all the functionals agreed it was right for 19 of 38. On 24 further cases it got 11, as does that same guess. This tests the slabs, the energies and that rule together, and says nothing of any one energy's accuracy. The simpler comparisons of rates that are given here weren't tested themselves, and neither they nor the methods' agreement should be read as a forecast of whether or where a film grows. Each surface is one small, ideal patch, which is taken to stay as it is. A rate is that of the most reactive site that was found, however scarce, so a face with few such sites can seem as reactive as one with many. Steps, grain boundaries, dirt, later reactions, the precursor's decomposition in the gas and the growth of nuclei are left out, so a ratio of first steps' rates isn't a film's selectivity. This method's transition states missed our check against measurements: r²SCAN+rVV10 put 18 of 19, mostly of small molecules on silicon and metals, lower against the gas than experiments do, and was off by 0.38 eV on average (76% of their mean size, or 3.7 decades in a rate at 250 °C), and rev-vdW-DF2 by 0.30 eV (59%). A second check judged r²SCAN+rVV10's mean errors by pass marks that we fixed beforehand. Its measurements are mostly of small molecules, and its desorptions mostly of weakly bound ones, near 200 K. The 55 free-energy barriers to desorption from metals were 22% off, mostly too high, which passes, but is no better than guessing one value for all (rev-vdW-DF2 was 30% off, mostly too low, and misses). Without Au and Ag r²SCAN+rVV10's error is 32%, which would miss. The 31 on bare oxides and graphite were 18% off, which passes (rev-vdW-DF2 was 29% off, and misses). The 20 prefactors of desorption were 1.5 decades off, mostly too high, which only just passes, but is no better than guessing one value for all. The 16 free-energy barriers to a first reaction on metals were 26% off, mostly too low, which misses (rev-vdW-DF2 was 26% off, mostly too low, and misses). The 14 free-energy barriers to a layer's decomposition on metals were 51% off, mostly too high, which misses, and is no better than guessing one value for all (rev-vdW-DF2 was 50% off, and misses). The worst was four times too high, in a perfect layer that left its fragments no free site, and 3 more layers gave no value. The 10 chances that a precursor reacts at a collision were 4.2 decades off, too high in 8, which misses, and is no better than guessing one value for all (rev-vdW-DF2 was 4.0 decades off, too high in 8, and misses). About half of those references are our estimates from the dose that saturates a face, whereas the calculation is for its best site. The 12 chances that H₂ or CH₄ reacts at a collision with a metal were 1.6 decades off, too high in 12, which passes (rev-vdW-DF2 was 1.0 decades off, too high in 10, and passes). The 43 full layers' densities were 27% off, which misses. On metals the outcome was right for 42 of 43 molecules that react on heating, and 18 of 27 that leave whole, which misses. Another 5 of its slowest cases hadn't ended. No rate was checked for a precursor of Mo, Ru or Hf, on a native oxide, or for any precursor on a layer. Our H-terminated Ge(100) is taken to keep all its H, but a dimer's loss of H₂ costs only 1.3 eV on average in r²SCAN+rVV10. So a hot face has some bare dimers, whose reactions are left out, and can outweigh those that are given. The Si₃N₄ slab isn't in its lowest form. The values here count from the slab as it was prepared, unless they say otherwise.", "definitions": "Energies are electronic ones, in eV, with no zero-point term. A binding energy, a top and a reaction energy count from the surface and the molecule apart, and are negative where they lie lower. A reaction's top is its highest saddle, or what stands in for one, and its products may lie higher still. Its barrier is that top above the whole molecule's bound state, as it's given. No barrier was searched between that state and the gas or a path's start, so the desorption barrier is taken as the binding's size. A reaction's values are those of the site where its path was followed, and its product may lie lower at another. A table of the fastest reaction's rates takes each method's own fastest at each temperature. A star marks what is bound to the surface, and ·H a molecule or ligand that has taken up a hydrogen.", "rates": {"about": "Rates are by transition-state theory, from each named method's energies on r²SCAN+rVV10's structures, with a value for each temperature. The spread is the range of the methods' logarithms. rev-vdW-DF2 and optB88-vdW are close kin, so their agreement shows little. Gases are ideal, with their translation, rigid rotation, symmetry number and spin. Calculated vibrations are r²SCAN+rVV10's harmonic ones, of the whole molecule and of the surface's light atoms that it engages. A small imaginary one counts as real, and any under 50 cm⁻¹ is raised to that. Estimated vibrations come from a rule of ours, which turns a gas's rigid motions into soft vibrations and is fitted to calculated ones, so their prefactors are only typical ones. On 919 calculated states, most of them outside that fit, it misses the free energy's thermal part by 12% on average (about 13-fold in a rate at 280 °C), and by far more with bulky ligands, so it's shifted to match a like calculated state where there is one. Every site is taken to cover 0.2 nm², to match the calculated one, to ignore its neighbours and to trap each molecule that strikes it while it's empty. Desorption follows from that by detailed balance. “At once” marks a constant over kT/h, about 10¹³ s⁻¹, where this theory fails and no spread is given. A reaction's rate is how fast an unreacted site is converted for good, if that were its only reaction. A product can fall back until its by-product leaves, or until a further step uses it up, which is assumed to take a second. Only the time that a site spends unreacted is counted, so a rate can exceed that step's. The rate includes the wait for a molecule, so it can't exceed the collisions, and methods that all reach that limit may still differ on the barrier. Tunnelling, other conformers and a weakly bound molecule's free gliding are left out, so the spread isn't the whole error. These are single steps on an ideal face, and not rates of growth.", "celsius": [250, 400, 550], "pressures_Pa": {"precursor": 10, "co-reactant": 100}}, "surfaces": {"H-terminated Ge": {"is": "Ge(100)-(2×1), with one H on each dimer atom", "slab's_band_edges_from_the_vacuum_eV": {"r²SCAN+rVV10": {"highest_filled": -4.93, "lowest_empty": -3.54}, "HSE06-D3(BJ)": {"highest_filled": -5.11, "lowest_empty": -3.32}}}, "Si₃N₄": {"is": "amorphous Si₃N₄ with 4.3 NH₂ and 4.3 NH per nm²", "note": "This is one patch of 1.2 nm² of one glass, whose sites differ from each other and from other patches'. Its top has tetrahedra that share an edge, which may be unusually reactive.", "slab's_band_edges_from_the_vacuum_eV": {"r²SCAN+rVV10": {"highest_filled": -4.53, "lowest_empty": -0.76}, "HSE06-D3(BJ)": {"highest_filled": -5.15, "lowest_empty": -0.75}}}}, "precursor_on_the_clean_surfaces": {"H-terminated Ge": {"cell": "1.28 nm², 80 atoms before the gas, 2×2 k-points and 570 eV", "whole_molecule": {"held_by": "no bond or hydrogen bond, going by distances", "shortest_distances_Å": {"its F to the face's Ge": 3.13}, "its_most_stretched_bond": "Mo–F, by 4%", "binding_energy_eV": {"r²SCAN+rVV10": -0.67, "rev-vdW-DF2": -0.64, "optB88-vdW": -0.83, "HSE06-D3(BJ)": -0.68, "spread": "0.19 eV (28%)"}, "vibrations": "calculated", "desorption": {"log10_prefactor_per_second_at_400_C": 14.4, "log10_rate_constant_per_second": {"r²SCAN+rVV10": [9.1, 10.3, 11.0], "rev-vdW-DF2": [9.4, 10.5, 11.2], "optB88-vdW": [7.6, 9.1, 10.1], "HSE06-D3(BJ)": [9.0, 10.2, 11.0], "spread": [1.8, 1.4, 1.1]}}}, "fastest_reaction_by_r²SCAN+rVV10_at_400_C": {"equation": "Ge–H* + MoF₆ → Ge–F* + MoHF₅", "doubts": ["Some of these results are doubtful; see the notes after them."], "sort": "a swap of its F for the hydrogen of the face's Ge–H", "lengths_at_its_top_Å": {"Ge–H, parting": 1.71, "Ge–F, forming": 2.17, "Mo–H, forming": 1.8}, "barrier_eV": {"r²SCAN+rVV10": 0.98, "rev-vdW-DF2": 1.02, "optB88-vdW": 1.05, "HSE06-D3(BJ)": 0.99, "spread": "0.07 eV (7%)"}, "reaction_energy_with_the_by_product_in_the_gas_eV": {"r²SCAN+rVV10": 0.93, "rev-vdW-DF2": 0.9, "optB88-vdW": 0.9, "HSE06-D3(BJ)": 0.74, "spread": "0.19 eV (20%)"}, "desorption_barrier_of_the_by_product_eV": {"r²SCAN+rVV10": 0.84, "rev-vdW-DF2": 0.65, "optB88-vdW": 0.81, "HSE06-D3(BJ)": 0.77, "spread": "0.19 eV (23%)"}, "vibrations": "calculated", "log10_prefactor_per_second_at_400_C": 11.0, "notes_on_the_results": {"doubts": ["A stretch of its way has no located saddle, and a higher one may lie there."]}}, "other_reactions": [{"equation": "Ge–H* + MoF₆ → Ge–MoF₅* + HF", "r²SCAN+rVV10": {"reaction_energy_with_the_by_product_in_the_gas_eV": 0.23}}, {"equation": "MoF₆ → MoF₅* + F*", "r²SCAN+rVV10": {"reaction_energy_eV": 0.65}, "notes_on_the_results": {"doubts": ["At 400 °C its product mostly falls back."]}}], "notes_on_the_results": {"doubts": ["In r²SCAN+rVV10 both the bound molecule and the face have gained spin, so an electron has probably moved between them, and the binding includes that."]}}, "Si₃N₄": {"cell": "1.16 nm², 105 atoms before the gas, 1×1 k-points and 570 eV", "whole_molecule": {"held_by": "1 bond between its Mo and the face's N and 4 hydrogen bonds between its F and the face's H", "shortest_distances_Å": {"its Mo to the face's N": 2.32, "its F to the face's H": 2.12}, "bader_charge_of_the_bound_molecule_e": -0.38, "binding_energy_eV": {"r²SCAN+rVV10": -1.23, "rev-vdW-DF2": -0.95, "optB88-vdW": -1.14, "HSE06-D3(BJ)": -1.15, "spread": "0.28 eV (23%)"}, "vibrations": "calculated", "desorption": {"log10_prefactor_per_second_at_400_C": 17.3, "log10_rate_constant_per_second": {"r²SCAN+rVV10": [7.0, 9.3, 10.8], "rev-vdW-DF2": [9.7, 11.4, 12.5], "optB88-vdW": [7.9, 10.0, 11.3], "HSE06-D3(BJ)": [7.8, 9.9, 11.3], "spread": [2.7, 2.1, 1.7]}}}, "fastest_reaction_by_r²SCAN+rVV10_at_400_C": {"equation": "N–H* + MoF₆ → N–MoF₅* + HF", "doubts": ["Some of these results are doubtful; see the notes after them."], "sort": "exchange of its F with the face's N–H", "lengths_at_its_top_Å": {"N–H, parting": 1.43, "Mo–F, parting": 1.9, "Mo–N, forming": 2.2}, "barrier_eV": {"r²SCAN+rVV10": 0.59, "rev-vdW-DF2": 0.58, "optB88-vdW": 0.62, "HSE06-D3(BJ)": 0.6, "spread": "0.04 eV (7%)"}, "reaction_energy_with_the_by_product_in_the_gas_eV": {"r²SCAN+rVV10": -0.37, "rev-vdW-DF2": -0.33, "optB88-vdW": -0.47, "HSE06-D3(BJ)": -0.64, "spread": "0.31 eV (84%)"}, "desorption_barrier_of_the_by_product_eV": {"r²SCAN+rVV10": 0.44, "rev-vdW-DF2": 0.39, "optB88-vdW": 0.44, "HSE06-D3(BJ)": 0.35, "spread": "0.09 eV (20%)"}, "vibrations": "calculated", "log10_prefactor_per_second_at_400_C": 12.1, "notes_on_the_results": {"doubts": ["Another proposed path, which might be lower, came to nothing in DFT."]}}, "other_reactions": [{"equation": "MoF₆ → MoF₅* + F*, opening one of the face's Si–N bonds", "r²SCAN+rVV10": {"reaction_energy_eV": -1.85}, "notes_on_the_results": {"doubts": ["At 400 °C its product mostly falls back."]}}]}}, "co_reactant_on_what_the_precursor_leaves_at_250_C": {"Si₃N₄": {"the_fragment": "It's the product of N–H* + MoF₆ → N–MoF₅* + HF. The fragment is taken as given. By r²SCAN+rVV10 at 250 °C and 10 Pa it forms at 10^4.0 s⁻¹ for each site. That first reaction has doubts of its own. An atom that is called the face's may be the fragment's.", "cell": "1.16 nm², 110 atoms before the gas, 1×1 k-points and 570 eV", "whole_molecule": {"held_by": "no bond or hydrogen bond, going by distances", "shortest_distances_Å": {"its H to the face's Si": 3.14}, "bader_charge_of_the_bound_molecule_e": 0.0, "binding_energy_eV": {"r²SCAN+rVV10": -0.08, "rev-vdW-DF2": -0.09, "optB88-vdW": -0.11, "HSE06-D3(BJ)": -0.1, "spread": "0.03 eV"}, "vibrations": "calculated", "desorption": {"log10_prefactor_per_second_at_400_C": 12.4, "log10_rate_constant_per_second": {"r²SCAN+rVV10": [12.7, 12.6, 12.6], "rev-vdW-DF2": [12.6, 12.6, 12.5], "optB88-vdW": [12.4, 12.4, 12.4], "HSE06-D3(BJ)": [12.5, 12.5, 12.4], "spread": [0.3, 0.2, 0.2]}}}, "fastest_reaction_by_r²SCAN+rVV10_at_400_C": {"equation": "MoF₅* + H₂ → MoHF₄* + HF", "doubts": ["Some of these results are doubtful; see the notes after them."], "sort": "transfer of its hydrogen to the fragment's F", "lengths_at_its_top_Å": {"H–H, parting": 2.05, "Mo–F, parting": 3.18, "Mo–H, forming": 1.65}, "barrier_eV": {"r²SCAN+rVV10": 0.89, "rev-vdW-DF2": 0.95, "optB88-vdW": 1.01, "HSE06-D3(BJ)": 0.98, "spread": "0.12 eV (13%)"}, "top_eV": {"r²SCAN+rVV10": 0.81, "rev-vdW-DF2": 0.86, "optB88-vdW": 0.9, "HSE06-D3(BJ)": 0.88, "spread": "0.09 eV (11%)"}, "reaction_energy_with_the_by_product_in_the_gas_eV": {"r²SCAN+rVV10": 1.25, "rev-vdW-DF2": 1.23, "optB88-vdW": 1.31, "HSE06-D3(BJ)": 0.86, "spread": "0.45 eV (36%)"}, "the_same_with_the_product_settled_to_a_lower_form_which_the_rates_do_not_use_eV": {"r²SCAN+rVV10": 1.02, "rev-vdW-DF2": 0.99, "optB88-vdW": 1.09, "HSE06-D3(BJ)": 0.54, "spread": "0.55 eV (54%)"}, "desorption_barrier_of_the_by_product_eV": {"r²SCAN+rVV10": 0.64, "rev-vdW-DF2": 0.59, "optB88-vdW": 0.63, "HSE06-D3(BJ)": 0.6, "spread": "0.05 eV (8%)"}, "vibrations": "calculated", "log10_prefactor_per_second_at_400_C": 9.0, "notes_on_the_results": {"doubts": ["Its saddle is very loose, or another motion's."]}}, "log10_rate_of_the_fastest_reaction_per_site_per_second": {"r²SCAN+rVV10": [-6.8, -4.6, -3.3], "rev-vdW-DF2": [-7.2, -5.0, -3.6], "optB88-vdW": [-7.6, -5.2, -3.8], "HSE06-D3(BJ)": [-7.3, -5.1, -3.7], "spread": [0.8, 0.6, 0.5]}}}, "comparison": {"about": "These are calculated steps on ideal slabs, and no forecast of whether or where a film grows, even where the methods agree. A rule that we built on such steps called 22 of 50 published cases of selective deposition rightly (44%), where always saying “no selectivity” gets 25. What follows comes from the same states as the rates above. The precursor's uptake is how often an empty site gains it for at least a second. Where the bound molecule stays that long, every collision is assumed to count, less any that a calculated saddle before that state turns back. Otherwise it's the collisions times the chance of its likeliest reaction that leaves its central atom there. It has a range where a product can fall back or carry that atom off, or where the whole molecule, if it ignored its neighbours, would fill most sites but leaves within a second, as the further step that uses that state up takes a second or no time. Where r²SCAN+rVV10 has a by-product leave within that second, its calculated exit is the further step, and gives no range.", "log10_of_the_precursor's_uptake_on_H-terminated Ge_over_that_on_Si₃N₄": {"r²SCAN+rVV10": ["-12.0 to -7.5", "-9.2 to -5.7", "-7.2 to -4.4"], "rev-vdW-DF2": ["-10.3 to -6.1", "-7.6 to -4.4", "-5.9 to -3.2"], "optB88-vdW": ["-11.0 to -6.3", "-7.9 to -4.3", "-7.1 to -3.1"], "HSE06-D3(BJ)": ["-11.6 to -7.1", "-8.7 to -5.1", "-6.8 to -3.9"], "spread": [1.7, 1.6, 1.3]}, "at_400_C": "By r²SCAN+rVV10, on H-terminated Ge the precursor is taken up by reacting (Ge–H* + MoF₆ → Ge–MoF₅* + HF), at about 10^-6 s⁻¹, or at about 10^-3 s⁻¹ if the product of another path (Ge–H* + MoF₆ → Ge–F* + MoHF₅), which can fall back or desorb, is used up at once. On H-terminated Ge that reaction may have an easier way than the one that is given, so the rate may be too low. On H-terminated Ge every H is taken to stay, but some may leave as H₂ at this temperature, and the uptake at the freed atoms, which is left out, could be far faster and so overturn any lead of the other face's. On H-terminated Ge the precursor also reacts and leaves again (Ge–H* + MoF₆ → Ge–F* + MoHF₅), at about 10^-3 s⁻¹, which doesn't deposit its central atom but changes the face. On Si₃N₄ the precursor is taken up by reacting (N–H* + MoF₆ → N–MoF₅* + HF), at about 10^3 s⁻¹. Its calculated uptake is at least tenfold faster on Si₃N₄ by all 4 methods."}, "run_times": {"about": "Measured hours of all the calculations that this pair draws on, most of which other records share. A card is a GPU.", "programs": ["dft", "dft", "PET-MAD-S 1.6.0", "simple-dftd3 1.7"], "r²SCAN+rVV10": {"core_hours": 809.82}, "rev-vdW-DF2": {"core_hours": 71.48}, "optB88-vdW": {"core_hours": 47.8}, "HSE06-D3(BJ)": {"core_hours": 342.5, "card_hours": 0.09}, "searches, and other runs": {"core_hours": 148.97, "card_hours": 0.18}}}